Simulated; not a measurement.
{"formula": "BaYNiO4", "space_group": "I4mm", "property": "a calculation that gave no result", "of": {"calculation": "magnetocrystalline anisotropy", "settings": {"functional": "r2SCAN", "self-consistent": false}}, "method": {"name": "magnetocrystalline anisotropy, for the crystal as relaxed in r²SCAN+U (U = 2.4 eV on Ni)", "program": "dft"}, "notes": ["The remaining notes are on the crystal's structure and ground state.", "r²SCAN+U can choose the wrong magnetic order, or give one to a crystal that really has none."], "caution": "The crystal's structure or ground state is in some doubt; see the notes after the results.", "structure": {"cell": {"a": 3.811, "c": 12.698}, "sites": [["Ba", "2a", 0, 0, 0], ["Y", "2a", 0, 0, 0.2811], ["Ni", "2a", 0, 0, 0.6521], ["O", "2a", 0, 0, 0.4565], ["O", "2a", 0, 0, 0.8042], ["O", "4b", 0, 0.5, 0.1646]], "relaxed_in": "r²SCAN+U (U = 2.4 eV on Ni)", "starting_structure": "a guess, made by putting other elements into a known structure and scaling its cell"}, "ground_state": {"method": "r²SCAN+U", "program": "dft", "energy_above_hull_meV_per_atom": 122, "magnetic_order": "ferromagnetic", "kind_of_order_is_decided_in_this_method": false}, "notes_on_the_results": {"notes": ["The anisotropy is not settled, since the spins' response to spin–orbit coupling could not be solved.", "The remaining notes are on the crystal's structure and ground state.", "The magnetic order is undecided, since the lowest states are too close to rank with confidence.", "The Ni ions lie on a symmetry axis and, by a rough count from the net moment, may have their d level partly filled, and no run started from a Jahn–Teller distortion that alternates from ion to ion. So r²SCAN+U could have missed a gap that needs such a distortion, or an order of the orbitals or charges.", "The crystal comes out as a metal with its U, which suits insulators: a U favours moments, and an order of charges or orbitals that would open a gap can be missed."]}, "run_times": {"this_calculation": ["r²SCAN single point with force-theorem magnetic anisotropy, stopped by an error (7 atoms, 512 k-points, spin-polarised): 25 s on 16 vCPUs (AMD EPYC)."]}}